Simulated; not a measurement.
{"formula": "CaRhO3", "space_group": "Cmcm", "property": "surface energy and work function", "of": {"face": "(0 1 1)", "termination": "2 O, with O at 0.60 Å beneath it as cut"}, "method": {"name": "r²SCAN on a slab", "program": "dft", "known_error": "In our r²SCAN tests on four faces of Fe and Ni, work functions were 0.25 to 1.0 eV too low, and Fe's mean surface energy matched measurement; other magnets' are untested."}, "notes": ["The slab was started in the crystal's magnetic order, and no other was tried at the face.", "The surface stress is rough: in our test on one face of a metal, it went from 0.8 to 1.9 N/m with the mesh and the thickness.", "The moments are sizes, for each element's outermost atoms, however deep those lie. Each is within a sphere whose radius is about 0.4 of its atom's shortest bond, so a change in that bond at the face changes the value by that alone.", "The cut breaks 15.8 Ca–O (2.44 to 2.51 Å) and 5.3 Rh–O (1.97 Å) bonds per nm², for the two new faces together.", "The slab is bare and stoichiometric. A learned potential (PET-OMat) chose its cut and starting positions, from which r²SCAN relaxed it. A reconstruction may have been missed, and no other thickness was tried.", "The remaining notes are on the crystal's structure and ground state.", "Without a U, r²SCAN can turn an insulating oxide or halide with moments into a metal.", "r²SCAN can give a metal moments that are too large, or that the real one lacks, and can choose the wrong order."], "caution": "The crystal's structure or ground state is in some doubt; see the notes after the results.", "values": {"surface_energy_J_per_m2": 1.23, "work_function_eV": 5.35, "tensile_surface_stress_averaged_over_directions_N_per_m": 1.5, "outer_atoms_move_out_from_slab_middle_A": {"O": -0.05}, "moment_within_spheres_of_topmost_atoms_μB": {"Rh": {"least": 0.27, "greatest": 0.76}}, "their_moment_within_spheres_in_the_crystal_μB": {"Rh": 0.49}}, "structure": {"cell": {"a": 3.107, "b": 9.788, "c": 7.288}, "sites": [["Ca", "4c", 0, 0.2504, 0.25], ["Rh", "4a", 0, 0, 0], ["O", "4c", 0, 0.9244, 0.25], ["O", "8f", 0, 0.3732, 0.5522]], "relaxed_in": "r²SCAN", "starting_structure": "a calculated one from the Materials Project", "slab": {"atoms": 40, "thickness_A": 11.7, "surface_cell": {"a": 3.11, "b": 12.2, "gamma": 90.0}}}, "ground_state": {"method": "r²SCAN", "program": "dft", "energy_above_hull_meV_per_atom": 0, "magnetic_order": "ferromagnetic", "kind_of_order_is_decided_in_this_method": false}, "notes_on_the_results": {"notes": ["The remaining notes are on the crystal's structure and ground state.", "The magnetic order is undecided, since the lowest states are too close to rank with confidence.", "The ground state leaves out spin–orbit coupling, which is strong on Rh, and can change or remove the moments, and with them the order and any gap."]}, "run_times": {"this_property": ["The learned potential PET-OMat, first guess at the structure, which DFT may not use (10 atoms): 8 s on 4 vCPUs (AMD EPYC).", "The learned potential PET-OMat, screening and relaxations of candidate slabs, 3 runs (at most 96 atoms): from 38 s (1 face) to 2.7 min (13 faces) on 16 vCPUs, summing to 4.6 min.", "r²SCAN relaxation in a fixed cell, 3 runs (spin-polarised, cell with vacuum): from 66 s (40 atoms, 36 k-points, 6 steps) to 1.9 min (70 atoms, 20 k-points, 5 steps) on 16 vCPUs (AMD EPYC), summing to 4.2 min.", "r²SCAN single point, 6 runs (spin-polarised): from 34 s (10 atoms, 1,782 k-points) to 3.2 min (70 atoms, 48 k-points, cell with vacuum) on 16 vCPUs (AMD EPYC), summing to 11 min.", "Together these used 5.1 vCPU-hours.", "These runs were for 3 cuts of its faces together."]}}